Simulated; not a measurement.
{"formula": "V3Mn2Fe", "space_group": "P4/mmm", "property": "magnetic ordering temperature, exchange couplings and magnons", "method": {"name": "r²SCAN linear response, with a classical Monte Carlo", "program": "The DFT code and UppASD 6.0.2"}, "notes": ["The spins are turned slightly, with all the electrons free to relax, and the energy is mapped on E = −Σ J e·e over pairs of unit vectors, so a positive J favours parallel spins.", "The Curie–Weiss temperature is much rougher than an ordering temperature, and can have the wrong sign where couplings compete.", "A coupling's neighbours are the number of such pairs that an atom of its first site has, on average.", "An element's sites are numbered as they come in the structure.", "The remaining notes are on the crystal's structure and ground state.", "r²SCAN puts the magnetic metals Cr, Fe and Co too low in energy beside many of their compounds, so one that has been made can seem unstable, most of all where that element is among its competing phases.", "r²SCAN can give a metal moments that are too large, or that the real one lacks, and can choose the wrong order.", "r²SCAN's large moments on V made several metals' volumes over 5% too large in our tests."], "caution": "Some of these results are doubtful; see the notes after them.", "structure": {"cell": {"a": 2.977, "c": 8.978}, "sites": [["V", "1a", 0, 0, 0], ["V", "2g", 0, 0, 0.3364], ["Mn", "2h", 0.5, 0.5, 0.1661], ["Fe", "1d", 0.5, 0.5, 0.5]], "relaxed_in": "r²SCAN", "starting_structure": "a calculated one from the Alexandria database"}, "values": {"curie_temperature_K": 2600, "mean_field_temperature_K": 3440, "curie_weiss_temperature_K": -6030, "model_keeps_the_order": true, "magnon_bandwidth_meV": 908, "spin_wave_stiffness_meV_Å2": 11600, "exchange_stiffness_pJ_per_m": 68, "mean_spins_with_what_they_induce_μB": {"V1": 2.4, "V2": 2.19, "Mn": 2.77, "Fe": 2.41}, "chief_couplings": [{"pair": "V2–Fe", "distance_Å": 2.57, "neighbours": 4, "spins": "opposed", "J_meV": -82.0}, {"pair": "V1–Mn", "distance_Å": 2.58, "neighbours": 8, "spins": "opposed", "J_meV": -151.8}, {"pair": "V2–Mn", "distance_Å": 2.6, "neighbours": 4, "spins": "opposed", "J_meV": -133.9}, {"pair": "V2–Mn", "distance_Å": 4.95, "neighbours": 12, "spins": "opposed", "J_meV": -10.4}, {"pair": "V2–V2", "distance_Å": 2.94, "neighbours": 1, "spins": "parallel", "J_meV": -29.0}, {"pair": "V2–V2", "distance_Å": 2.98, "neighbours": 4, "spins": "parallel", "J_meV": -36.6}, {"pair": "V1–V1", "distance_Å": 2.98, "neighbours": 4, "spins": "parallel", "J_meV": -63.8}, {"pair": "Mn–Mn", "distance_Å": 2.98, "neighbours": 4, "spins": "parallel", "J_meV": -33.3}, {"pair": "Mn–Mn", "distance_Å": 2.98, "neighbours": 1, "spins": "parallel", "J_meV": -22.9}, {"pair": "V1–V2", "distance_Å": 3.02, "neighbours": 2, "spins": "parallel", "J_meV": -45.7}]}, "ground_state": {"method": "r²SCAN", "program": "dft", "energy_above_hull_meV_per_atom": 9, "magnetic_order": "ferrimagnetic"}, "notes_on_the_results": {"notes": ["Its ordering temperature is far above any that has been measured, so it is probably much too high.", "In this calculation it is a metal.", "All of one atom's couplings add up to: V1 +1030, V2 +814, Mn +933, Fe +639 meV. In such a sum each counts as positive where it favours this order. The model fades them out between 12 and 24 Å, and each sum is of the faded ones, though the chief couplings are given whole. In the model, parallel spins lie 1200 meV per spin above this order, with the structure held.", "In the model this order is stable against every small turn, so no spiral, canting or other order lies lower.", "Couplings that oppose this order cancel 38% of those that favour it. The Monte Carlo's figure is sensitive to errors in that share. In a ferrimagnet the Curie–Weiss temperature describes only the susceptibility far above the transition, and says little about the transition itself.", "The magnons are from linear spin-wave theory without anisotropy. The higher magnons would be broadened by the electrons' spin flips.", "The response is on a k-mesh of 1,152 points, with a smearing of 0.1 eV.", "A metal's distant couplings converge slowly. In our test on 142 metals of up to 16 atoms, by the force theorem, a k-mesh 1.5 times as fine, with the couplings faded out by 36 Å, changed the mean-field temperature by a median 1%. It changed those stiffnesses and magnon speeds that we would give as values by a median 3%, and one in ten by over 14%, and it reversed the order's stability against small turns in 9 of the metals."]}, "run_times": {"this_property": ["r²SCAN single point (6 atoms, 243 k-points, spin-polarised, light settings): 6 s on 4 vCPUs (AMD EPYC).", "r²SCAN single point with exchange couplings (6 atoms, 1,152 k-points, spin-polarised): 13 min on 4 vCPUs (Intel Xeon).", "UppASD, classical Heisenberg Monte Carlo temperature scan with the model's ground state and spin waves (6 spins and 13,032 couplings per cell, supercells of some thousands of spins): 19 min on 4 vCPUs (AMD EPYC).", "Together these used 2.2 vCPU-hours."]}}